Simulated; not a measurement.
{"formula": "Hf7B6C3", "space_group": "Cmmm", "property": "Bader charges", "method": {"name": "r²SCAN, with Bader's analysis of the density", "program": "our DFT code", "known_error": "In our tests on over 100 crystals, our DFT code's and VASP's mean charges of an element differed by 0.01 e in the median, and by about 0.3 e at most, in perchlorates, where our DFT code's match a calculation with all the electrons."}, "notes": ["Sites are numbered by element in the order of the structure's list, and are given only where an element's atoms differ by 0.05 e or more.", "A Bader charge is not an oxidation state: in a salt it's usually smaller, and in an alloy it also counts how the atoms share the space.", "Our own script averages the atoms' charges, and gives any maximum of the density on a bond between two like atoms of a non-metal or metalloid to those atoms.", "Electrons between the atoms, as in an electride, count as an atom's unless the density has a maximum there.", "The values leave out spin–orbit coupling."], "structure": {"cell": {"a": 3.201, "b": 34.505, "c": 3.39}, "sites": [["Hf", "2a", 0, 0, 0], ["Hf", "4i", 0, 0.132, 0], ["Hf", "4i", 0, 0.2897, 0], ["Hf", "4j", 0, 0.4355, 0.5], ["B", "4j", 0, 0.1839, 0.5], ["B", "4j", 0, 0.2368, 0.5], ["B", "4j", 0, 0.3431, 0.5], ["C", "2c", 0.5, 0, 0.5], ["C", "4i", 0, 0.0677, 0]], "relaxed_in": "r²SCAN", "starting_structure": "a calculated one, made by putting other elements into a structure from the Materials Project or the Crystallography Open Database and relaxing it with the learned potential PET-OMat"}, "values": {"mean_charges_e": {"Hf": 1.8, "B": -1.02, "C": -2.17}, "charges_of_unlike_sites_e": {"Hf1": 2.01, "Hf2": 1.64, "Hf3": 1.72, "Hf4": 1.94, "B1": -0.9, "B2": -0.86, "B3": -1.29, "C1": -2.13, "C2": -2.19}, "mean_basin_volumes_Å3": {"Hf": 11.9, "B": 10.2, "C": 14.1}}, "ground_state": {"method": "r²SCAN", "program": "our DFT code", "energy_above_hull_meV_per_atom": 41, "magnetic_order": "none"}, "run_times": {"this_property": ["Our DFT code, r²SCAN single point with Bader charges (16 atoms, 675 k-points): 25 s on 16 vCPUs (AMD EPYC)."]}}